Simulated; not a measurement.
{"formula": "PrAsTe", "space_group": "Pnma", "property": "electric field gradients and quadrupole couplings", "method": {"name": "r²SCAN+rVV10", "program": "our DFT code", "known_error": "In our tests on 74 crystals, 83 quadrupole couplings of various elements lay typically 10% from the measured ones, and within 25% four times in five, though small ones can be far off."}, "notes": ["The gradients are for atoms at rest. Vzz is the tensor's principal value of largest size. A coupling is the size of eQVzz/h, for the isotope's tabulated quadrupole moment Q (Stone, IAEA, INDC(NDS)-0833, 2021).", "Spin–orbit coupling is left out, which can move the gradients at and beside Te. In our tests it moved some heavy elements' by next to nothing, and Bi's in Bi₂Se₃ by over half.", "Any hyperfine field from the 4f moments of Pr is left out.", "The remaining notes are on the crystal's structure and ground state.", "Pr is calculated as trivalent, with its 4f electrons held in the core, so their moment and levels are left out. Its PAW file is pslibrary's, regenerated with an added f projector that was set by agreement with VASP.", "Without spin–orbit coupling, a narrow gap in r²SCAN+rVV10 of a compound of Sb, Te, Hg or Tl can be too wide as well as too narrow.", "The ground state's values with spin–orbit coupling are our DFT code's without it, plus the changes that VASP finds in r²SCAN, since our DFT code can't add it with our PAW files that hold 4f electrons in the core."], "caution": "The crystal's structure or ground state is in some doubt; see the notes after the results.", "values": {"sites": {"Pr": {"Vzz_1e21_V_per_m2": null}, "As": {"Vzz_1e21_V_per_m2": -28.4, "asymmetry": 0.39, "Vzz_axis": "at 89° to its shortest bond (to As)", "isotope": "75As", "quadrupole_coupling_size_MHz": 213, "highest_NQR_line_MHz": 109}, "Te": {"Vzz_1e21_V_per_m2": 5.49, "asymmetry": 0.18}}}, "structure": {"cell": {"a": 7.792, "b": 4.141, "c": 10.254}, "sites": [["Pr", "4c", 0.2258, 0.25, 0.1579], ["As", "4c", 0.0908, 0.25, 0.4617], ["Te", "4c", 0.0904, 0.25, 0.8516]], "relaxed_in": "r²SCAN+rVV10", "starting_structure": "a measured one from the Crystallography Open Database"}, "ground_state": {"method": "r²SCAN+rVV10", "program": "our DFT code", "energy_above_hull_meV_per_atom": 0, "magnetic_order_without_4f_moments": "none"}, "notes_on_the_results": {"notes": ["In 10²¹ V/m², Vzz comes out as −1.15 (asymmetry 0.65) at Pr. That isn't given as a value, since the 4f electrons are frozen as a round shell, which leaves out their own gradient.", "By Löwdin's projections, As's p orbital along the axis of Vzz holds 1.44 electrons, and the two across it 1.01 each on average. These counts move charge from anions to cations, so they compare only between sites with like neighbours, and to about 0.03 electron. In our tests such counts followed large changes of a gradient, but not always those of about 10%.", "The remaining notes are on the crystal's structure and ground state.", "Learned potentials relaxed some other structures of this formula and put them higher, and DFT didn't calculate them, so one may still be lower.", "The ground state's band edges weren't searched for again with spin–orbit coupling, so its gap with that may be too wide."]}, "run_times": {"this_property": ["Our DFT code, r²SCAN+rVV10 single point with electric field gradients (12 atoms, 120 k-points): 28 s on 4 vCPUs (AMD EPYC).", "Our DFT code, r²SCAN+rVV10 single point (12 atoms, 120 k-points): 40 s on 4 vCPUs (AMD EPYC).", "Together these used 4.5 vCPU-minutes."]}}